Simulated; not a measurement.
{"formula": "MgRh3Al2", "space_group": "P4/mmm", "property": "optical response and colour of a metal", "method": {"name": "r²SCAN", "program": "dft", "known_error": "In our tests on 21 metals, its reflectance near 633 nm missed the measured one by 4 percentage points in the median, but by 19 to 28 in copper, TiN and AuAl₂, and in an earlier test by 38 in VN."}, "notes": ["The spectrum is that of independent particles, without local fields or spin–orbit coupling. The free electrons' damping isn't calculated, but taken as 0.1 eV. The transitions between bands are smeared by 0.1 eV, and their lifetimes, which would smooth peaks and dips, are left out.", "A reflectance is a flat surface's at normal incidence, and the colour is that of its mirror reflection in daylight. They and ε are means over polarisations. The film is free-standing and has that mean ε, and the sunlight is AM1.5G. The sphere is far smaller than the wavelength, and a value for a range is a mean over photon energy.", "The lowest plasmon is taken as the first energy at which ε₁ rises through zero with an ε₂ under 2, or under 5 if that zero is sharp. The strongest peak of energy loss can lie far higher. Over 8 eV ε₁ often grazes zero, so the plasmon can be many eV wide, and another zero could have counted. Its energy hasn't been tested against measurement."], "structure": {"cell": {"a": 2.998, "c": 9.117}, "sites": [["Mg", "1a", 0, 0, 0], ["Rh", "1d", 0.5, 0.5, 0.5], ["Rh", "2h", 0.5, 0.5, 0.1805], ["Al", "2g", 0, 0, 0.3334]], "relaxed_in": "r²SCAN", "starting_structure": "a calculated one from the Open Quantum Materials Database"}, "values": {"unscreened_plasma_energy_of_free_electrons_eV": 5.22, "least_unscreened_plasma_energy_over_polarisations_eV": 4.79, "polarisation_of_plasmon_and_onset": "across c", "lowest_plasmon_eV": 19.24, "interband_onset_eV": null, "reflectance_percent": {"450 nm": 50, "550 nm": 52, "633 nm": 53, "650 nm": 54}, "permittivity_at_633_nm": {"ε1": -1.7, "ε2": 17}, "interband_ε2": {"0.5 eV": 18, "0.75 eV": 25, "1 eV": 22, "1.25 eV": 21, "1.5 eV": 21, "2 eV": 17, "3 eV": 11, "5 eV": 4.8}, "plasmonic_quality_−ε1/ε2_at_633_nm": 0.1, "colour_CIELAB": {"L*": 77, "a*": 0, "b*": 3, "C*": 3}, "sunlight_absorbed_by_an_opaque_piece_percent": 42, "daylight_through_a_10_nm_film_percent": 28, "width_of_hyperbolic_range_eV": 0.0, "absorption_of_a_small_sphere_in_water_um2_per_um3": {"400 to 700 nm": 19, "700 to 1350 nm": 6.6}, "mean_interband_ε2_from_800_to_2500_nm": 22}, "ground_state": {"method": "r²SCAN", "program": "dft", "energy_above_hull_meV_per_atom": 6, "magnetic_order": "none"}, "notes_on_the_results": {"notes": ["The free electrons' plasma energy is 5.22 eV (5.4 across c and 4.8 along c). The plasmon is given for light polarised across c, where the crystal conducts best. That polarisation's ε₁ first rises through zero at 4.39 eV, but with an ε₂ of 5.3 that is too damped to count as a plasmon. The lowest zero that is sharp, or has little loss, is the plasmon at 19.24 eV.", "Up to 8 eV, the mean ε₂ of the transitions between bands has local peaks of 25 at 0.8 eV and 6.8 at 5.9 eV. For light polarised across c, the ε₂ of the transitions between bands is already over 1 at 0.3 eV, the lowest energy that is looked at, so no onset is given. A clear window, in which it stays under 1 just above the plasmon, is looked for only where the plasmon lies under 5 eV.", "At 633 nm, depending on the polarisation, it reflects 52% across c and 56% along c, a contrast of 3 points by the unrounded values.", "Between 0.5 and 5 eV, a small sphere of it in water absorbs with its most prominent peak at 4.36 eV, where its cross-section for each volume is 61 μm² per μm³ and ε is −0.09 + 5.4i for the polarisation that absorbs most. The sphere's plasmon needs ε₁ near −3.5 and a small ε₂.", "From 5.97 eV to 6.25 eV, ε₁ is negative for one polarisation and positive for another, and that is the widest of several such stretches. But to count as hyperbolic it has to be larger in size than ε₂ in both, and no such range is 0.05 eV wide. Within that stretch it comes nearest at 6.08 eV, where ε is 2.1 + 5.3i across c and −1.3 + 6.7i along c.", "The remaining notes are on the crystal's structure and ground state.", "The crystal lies 6 meV per atom above another structure of this formula, one built by analogy with a form of Y₃MgAl₂, in space group P-3m1."]}, "run_times": {"this_property": ["r²SCAN single point with independent-particle optics (6 atoms, 726 k-points, 42 empty bands): 5.6 min on 4 vCPUs (AMD EPYC)."]}}